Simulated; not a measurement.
{"formula": "Ca3Ga3TaSi2O14", "space_group": "P321", "property": "relaxed structure and ground state", "method": {"name": "rVV10", "program": "VASP 6.6.1", "in_general": "The crystal is relaxed with density functional theory in VASP, a plane-wave PAW code, using rVV10, a nonlocal van der Waals functional, with spin. DFT starts from a learned potential's guess (PET-MAD or PET-OMat) where that lies near the starting structure, and from the starting structure too where the guess goes far. A few collinear magnetic orders are tried wherever a moment survives, and the relaxation keeps the starting symmetry unless such an order lowers it. All this is at 0 K, for perfectly ordered crystals, without zero-point energy, spin–orbit coupling or a Hubbard U. VASP gives the energies, forces and stresses, and our own optimiser moves the atoms and the cell, with the stress corrected for the finite cutoff."}, "structure": {"cell": {"a": 8.192, "c": 5.03}, "sites": [["Ca", "3e", 0.4235, 0, 0], ["Ga", "3f", 0.7435, 0, 0.5], ["Ta", "1a", 0, 0, 0], ["Si", "2d", "1/3", "2/3", 0.5524], ["O", "2d", "1/3", "2/3", 0.2316], ["O", "6g", 0.0841, 0.2265, 0.2354], ["O", "6g", 0.1541, 0.6759, 0.6947]], "relaxed_in": "rVV10", "starting_structure": "a measured one from the Crystallography Open Database", "before_relaxation": {"space_group": "P321", "cell": {"a": 8.108, "c": 4.985}, "sites": [["Ca", "3e", 0.4241, 0, 0], ["Ga", "3f", 0.7457, 0, 0.5], ["Ta", "1a", 0, 0, 0], ["Si", "2d", "1/3", "2/3", 0.5502], ["O", "2d", "1/3", "2/3", 0.2305], ["O", "6g", 0.0849, 0.225, 0.2367], ["O", "6g", 0.1572, 0.6806, 0.6871]]}}, "values": {"volume_Å3_per_atom": 12.71, "density_g_per_cm3": 4.49, "formation_energy_eV_per_atom": -2.803, "band_gap_eV": 3.77, "least_direct_gap_eV": 3.86, "magnetic_order": "none"}, "measured": ["Measured at an unlisted temperature: a = 8.108 Å and c = 4.985 Å (Zeitschrift für Kristallographie - New Crystal Structures 218, 389, 2003; COD 8100499). The relaxed volume is 3.0% larger. In the measured cell, the relaxed fractional coordinates put every atom within 0.06 Å of its measured place."], "notes_on_the_results": {"notes": ["Relaxed Ca₃Ga₃TaSi₂O₁₄: space group P321, 23 atoms in the primitive cell, 12.71 Å³ per atom, 4.49 g/cm³", "Neighbours: Ca has 8 O (4 at 2.36 to 2.37 and 4 at 2.71 to 2.90 Å). Ga has 4 O (2 at 1.87 and 2 at 1.89 Å) [GaO₄ tetrahedron, angles 102 to 127°]. Ta has 6 O at 2.01 Å [TaO₆ octahedron, angles 83 to 101°]. Si has 4 O (1 at 1.61 and 3 at 1.67 Å) [SiO₄ tetrahedron, angles 103 to 115°]. O1 has 1 Si at 1.61 Å and 3 Ca at 2.71 Å. O2 has 1 Ga at 1.87 Å, 1 Ta at 2.01 Å (Ga–O–Ta 115°) and 1 Ca at 2.36 Å. O3 has 1 Si at 1.67 Å, 1 Ga at 1.89 Å (Si–O–Ga 122°) and 2 Ca at 2.37 and 2.90 Å. The shortest Ga–Si distance is 3.11 Å, Ga–Ta 3.28 Å, Ca–Si 3.32 Å, Ca–Ta 3.47 Å, Ca–Ga 3.63 Å and Ga–Ga 3.64 Å.", "Formation energy: −2.803 eV per atom, from fcc Ca (space group Fm-3m), α-Ga (space group Cmce), bcc Ta (space group Im-3m), Si (space group Fd-3m) and O₂ molecules.", "Magnetism: no moments survive from a start with parallel spins.", "Band gap (rVV10): 3.77 eV, indirect, from a point near k = (0, 0, 0.33) to Γ. The least direct gap is 3.86 eV, at Γ. Here k is in the reciprocal axes of the conventional cell."]}, "run_times": {"this_calculation": ["The learned potential PET-MAD, first guess at the structure, which DFT may not use (23 atoms): 10 s on 4 vCPUs (AMD EPYC).", "VASP, rVV10 single point, 2 runs (23 atoms): 1.8 min (36 k-points, spin-polarised, light settings) and 1.9 min (72 k-points) on 32 vCPUs (AMD EPYC).", "The learned potential PET-OMat, finite-difference Hessian to precondition DFT's relaxation (23 atoms): 11 s on 4 vCPUs (AMD EPYC).", "VASP, rVV10 relaxation (23 atoms, 36 k-points, 3 steps): 4.7 min on 32 vCPUs (AMD EPYC).", "VASP, rVV10 single point with band energies (23 atoms, 36 k-points, bands at 71 k-points): 11 min on 32 vCPUs (Intel Xeon).", "Together these used 10 vCPU-hours."]}}